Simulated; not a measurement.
{"series": "On bare amorphous Al₂O₃, one Al atom takes one acac after another", "what_changes": "their number", "about": "These values are gathered from the members' own records, and the series may have further members that aren't given here. A pair of members is compared in the methods that have both. The methods disagree on it if two put it in opposite orders, each by more than any stated margin, and it's otherwise too close to tell if one is within that margin. Signs are counted likewise. A percentage is null where the mean size is within the margin. Agreement between methods doesn't show that they're right.", "quantities": [{"quantity": "the energy to take up the last ligand from its acid, in eV", "methods_and_checks": ["A model of a step in thermal atomic layer etching. Materials and reagents are varied systematically, so this pair needn't be a known or workable etch. Each value is the energy of its equation's right side less the left, so a large positive one is a very unfavourable step. What isn't in square brackets is a gas. Each gas is the one written molecule, though some would condense or form dimers, as those of Al and Ga do strongly. Plane-wave PAW DFT, with no zero-point terms. Learned potentials proposed the structures, r²SCAN+rVV10 converged them, and any other method is a single point on those. RPBE has no dispersion term, so can put a state that dispersion binds, as it does a large adsorbed molecule, far too high. This sort missed our check against whether acetylacetone etches oxide powders continuously, a little or not at all, which tests only an order. Over 9 cases, the energy of an atom's whole removal from one flat face in r²SCAN+rVV10 put 7 of 20 like pairs (35%) in the measured order, where the mark was 75% and chance gives 50%. So these energies alone don't tell which oxides an acid etches. No other acid was tested. Split afterwards, 4 of 6 pairs of one valence were right, but only 3 of the other 14. The likely reason is that these energies lack the entropy of the gas that is used up, and so favour a metal that takes more ligands. With two or more ligands on the atom, one search alone can miss a far lower form. "], "members": [{"member": "1", "note": "[surface] + Hacac → [Al with 1 acac, 1 H]. acac is acetylacetonate. Its own record lists a doubt.", "r²SCAN+rVV10": -3.17, "HSE06-D3(BJ)": -3.08, "rev-vdW-DF2": -2.98, "RPBE": -2.13, "ωB97M-V": -3.22}, {"member": "2", "note": "[Al with 1 acac, 1 H] + Hacac → [Al with 2 acac, 2 H]. acac is acetylacetonate. By a learned potential, the surface with 2 acac on its Al atom and 2 H on its O atoms is metastable by about 0.5 eV. Its own record lists a doubt.", "r²SCAN+rVV10": -2.1, "HSE06-D3(BJ)": -2.08, "rev-vdW-DF2": -1.64, "RPBE": -0.36, "ωB97M-V": -2.13}, {"member": "3", "note": "[Al with 2 acac, 2 H] + Hacac → [Al with 3 acac, 3 H]. With 3 acac, 1 of the surface's own O has changed site. That state's energy includes this, on which the methods can differ much. With 3 acac, the Al atom has moved 3.6 Å from its site, and is already partly removed. acac is acetylacetonate. By a learned potential, the surface with 2 acac on its Al atom and 2 H on its O atoms is metastable by about 0.5 eV. Its own record lists a doubt.", "r²SCAN+rVV10": -1.17, "HSE06-D3(BJ)": -1.12, "rev-vdW-DF2": -1.07, "RPBE": 0.4, "ωB97M-V": -1.4}], "agreement": {"margin": 0.03, "all methods but RPBE": {"on_each_member's_sign": {"agree": 3, "disagree": 0}, "on_each_pair's_order": {"agree": 3, "disagree": 0}}, "all methods": {"on_each_member's_sign": {"agree": 2, "disagree": 1}, "on_each_pair's_order": {"agree": 3, "disagree": 0}}, "HSE06-D3(BJ) against r²SCAN+rVV10": {"on_each_member's_sign": {"agree": 3, "disagree": 0}, "on_each_pair's_order": {"agree": 3, "disagree": 0}, "mean_difference": 0.0533, "mean_absolute_difference_as_percent_of_the_mean_size": 2.5, "mean_absolute_difference_in_changes_between_members_as_percent_of_their_mean_size": 3.5}, "rev-vdW-DF2 against r²SCAN+rVV10": {"on_each_member's_sign": {"agree": 3, "disagree": 0}, "on_each_pair's_order": {"agree": 3, "disagree": 0}, "mean_difference": 0.25, "mean_absolute_difference_as_percent_of_the_mean_size": 11.6, "mean_absolute_difference_in_changes_between_members_as_percent_of_their_mean_size": 18.0}, "ωB97M-V against r²SCAN+rVV10": {"on_each_member's_sign": {"agree": 3, "disagree": 0}, "on_each_pair's_order": {"agree": 3, "disagree": 0}, "mean_difference": -0.103, "mean_absolute_difference_as_percent_of_the_mean_size": 4.8, "mean_absolute_difference_in_changes_between_members_as_percent_of_their_mean_size": 10.0}, "RPBE against r²SCAN+rVV10": {"on_each_member's_sign": {"agree": 2, "disagree": 1}, "on_each_pair's_order": {"agree": 3, "disagree": 0}, "mean_difference": 1.45, "mean_absolute_difference_as_percent_of_the_mean_size": 67.5, "mean_absolute_difference_in_changes_between_members_as_percent_of_their_mean_size": 35.0}}}]}